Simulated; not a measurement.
{"formula": "CuWO4", "space_group": "P-1", "property": "relaxed structure and ground state", "method": {"name": "MS2", "program": "VASP 6.6.1", "in_general": "The crystal is relaxed with density functional theory in VASP, a plane-wave PAW code, using MS2, a meta-GGA functional, with spin. DFT starts from a learned potential's guess (PET-MAD or PET-OMat) where that lies near the starting structure, and from the starting structure too where the guess goes far. A few collinear magnetic orders are tried wherever a moment survives, and the relaxation keeps the starting symmetry unless such an order lowers it. All this is at 0 K, for perfectly ordered crystals, without zero-point energy, spin–orbit coupling, a Hubbard U or long-range dispersion forces. VASP gives the energies, forces and stresses, and our own optimiser moves the atoms and the cell, with the stress corrected for the finite cutoff. In our tests, runs on one structure settled in states up to 0.17 eV per atom apart, and volumes were up to 8% too small."}, "values": {"volume_Å3_per_atom": 11.19, "density_g_per_cm3": 7.7, "formation_energy_eV_per_atom": -1.638, "band_gap_eV": 1.49, "least_direct_gap_eV": 1.57, "magnetic_order": "antiferromagnetic", "net_spin_moment_μB_per_formula_unit": 0.0, "largest_atomic_spin_moment_μB": 0.7}, "structure": {"cell": {"a": 4.733, "b": 4.871, "c": 5.894, "alpha": 87.71, "beta": 81.86, "gamma": 86.85}, "sites": [["Cu", "2i", 0.0055, 0.2491, 0.3439], ["W", "2i", 0.4805, 0.2544, 0.8297], ["O", "2i", 0.2328, 0.9038, 0.3802], ["O", "2i", 0.2519, 0.4294, 0.6509], ["O", "2i", 0.284, 0.9474, 0.9126], ["O", "2i", 0.2857, 0.4299, 0.1202]], "relaxed_in": "MS2", "starting_structure": "a measured one from the Crystallography Open Database", "before_relaxation": {"space_group": "P-1", "cell": {"a": 4.71, "b": 4.885, "c": 5.845, "alpha": 88.35, "beta": 82.8, "gamma": 87.49}, "sites": [["Cu", "2i", 0.0065, 0.2445, 0.3392], ["W", "2i", 0.4775, 0.2553, 0.8271], ["O", "2i", 0.2365, 0.9015, 0.3802], ["O", "2i", 0.2527, 0.4255, 0.6433], ["O", "2i", 0.2825, 0.9465, 0.909], ["O", "2i", 0.2845, 0.4271, 0.1222]]}}, "measured": ["Measured at an unlisted temperature: a = 4.710 Å, b = 4.885 Å, c = 5.845 Å, α = 88.35°, β = 82.80° and γ = 87.49° (Schofield et al., Acta Crystallographica B, 1997; COD 2101692). The relaxed volume is 0.7% larger. In the measured cell, the relaxed fractional coordinates put every atom within 0.05 Å of its measured place."], "notes_on_the_results": {"notes": ["Relaxed CuWO₄: space group P-1, 12 atoms in the primitive cell, 11.19 Å³ per atom, 7.70 g/cm³", "Neighbours: Cu has 6 O (4 at 1.93 to 1.99 and 2 at 2.43 to 2.50 Å) [CuO₆ octahedron, uneven bonds, angles 80 to 100°]. W has 6 O at 1.78 to 2.18 Å [WO₆ octahedron, uneven bonds, angles 74 to 103°]. O1 has 1 W at 1.86 Å and 2 Cu at 1.97 and 1.99 Å. O2 has 1 W at 1.78 Å and 2 Cu at 1.93 and 2.50 Å. O3 has 2 W at 1.82 and 2.18 Å (103° apart) and 1 Cu at 2.43 Å. O4 has 1 Cu at 1.95 Å and 2 W at 2.00 and 2.02 Å. The shortest Cu–Cu distance is 2.98 Å, W–W 3.14 Å and Cu–W 3.44 Å.", "Formation energy: −1.638 eV per atom, from fcc Cu (space group Fm-3m), bcc W (space group Im-3m) and O₂ molecules.", "Magnetism: antiferromagnetic, with no net moment. Spins are opposed in all of the Cu–Cu pairs at 2.98 Å and in none at 3.11 Å. The spins form alternating (1 −1 2) layers, 2.3 Å apart. The moments within atomic spheres, whose radii are about 0.4 of each atom's shortest bond and so grow with it, are Cu ±0.70, O2 ±0.04, O4 ±0.04 μB.", "This is the lowest state found from 17 collinear starts. On the structure relaxed from parallel spins, rougher runs with fewer k-points give the states these energies in meV per Cu, by the share of Cu–Cu pairs that are opposed: this order (all at 2.97 Å, none at 3.11 Å, none at 4.67 Å and all at 4.74 Å), −16.2; none at 2.97 Å, none at 3.11 Å, none at 4.67 Å and all at 4.74 Å, −14.8; none at 2.97 Å, all at 3.11 Å, all at 4.67 Å and none at 4.74 Å, −14.5; all at 2.97 Å, all at 3.11 Å, all at 4.67 Å and none at 4.74 Å, −9.4; parallel, 0. With each relaxed and with the full k-points, this state lies 12.3 meV per Cu below parallel spins. The list leaves out further states, from −9.1 up.", "Band gap (MS2): 1.49 eV, indirect. The least direct gap is 1.57 eV. That is in the zone of the magnetic cell, which is twice as large as the crystal's primitive cell and folds its bands."]}, "run_times": {"this_calculation": ["VASP, MS2 single point, 8 runs (12 atoms, light settings): from 2.8 min (36 k-points) to 53 min (48 k-points, spin-polarised) on 4 vCPUs, summing to 4.7 h.", "VASP, MS2 single point, 19 runs (spin-polarised): from 3.9 min (24 atoms, 18 k-points, light settings) to 49 min (24 atoms, 24 k-points, light settings) on 16 vCPUs, summing to 5.5 h.", "The learned potential PET-OMat, finite-difference Hessian to precondition DFT's relaxation, 2 runs: 11 s (12 atoms) and 11 s (24 atoms) on 4 vCPUs (AMD EPYC).", "VASP, MS2 relaxation (12 atoms, 40 k-points, spin-polarised, 5 steps): 26 min on 16 vCPUs (AMD EPYC).", "VASP, MS2 relaxation, 2 runs (24 atoms, 3×3×3 k-mesh, spin-polarised, 3 steps): 29 to 40 min each on 32 vCPUs.", "VASP, MS2 single point with band energies (24 atoms, 84 k-points, bands at 216 k-points, spin-polarised): 42 min on 32 vCPUs (Intel Xeon).", "Together these used 173 vCPU-hours."]}}